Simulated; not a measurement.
{"formula": "Y2Hf2O5Se2", "space_group": "I4/mmm", "property": "point defect", "of": {"defect": "F on O's site", "site": ["O", "8g", 0, 0.5, 0.1031]}, "method": {"name": "r²SCAN supercell at one k-point, searched from several starting structures in PBEsol, relaxed in VASP, given its energies by single points in our DFT code, corrected for its size, and set against HSE06's band edges", "program": "VASP 6.6.1 for the supercells' structures, with our DFT code for their energies, our DFT code for the band edges and the permittivity, and pydefect 0.10.1 for the correction", "known_error": "Twenty donors' levels were 0.15 eV from measured ones on average, but the seven deeper than 0.1 eV were 0.4 off and the worst 1.4; formation energies were 0.5 eV off for Schottky and Frenkel pairs, nearly all in halides, and a like calculation of neutral oxygen vacancies was 0.8 eV off. All those tests but the oxygen vacancies' had VASP's energies for the supercells, and not our DFT code's. The cells weren't relaxed again in our DFT code, which would usually change the energies only slightly. A capture's relaxation and emission peak are more sensitive to that."}, "notes": ["The remaining notes are on the crystal's structure and ground state.", "The gap in r²SCAN is typically 20 to 30% too narrow, by our tests.", "With spin–orbit coupling a gap in r²SCAN is usually too narrow, so it needn't be nearer the real one than the gap without."], "caution": "Some of these results are doubtful; see the notes after them.", "values": {"host_band_gap_eV": 3.1, "stable_charges": [1, -1], "transition_levels": [{"charges": "+1/-1", "above_valence_band_eV": 2.35, "below_conduction_band_eV": 0.75}], "formation_energy_with_fermi_level_at_valence_band_top_eV": {"+1": -1.05, "0": 1.45, "-1": 3.65}, "formation_energy_with_fermi_level_in_mid_gap_eV": 0.5, "growth_for_these_energies": {"favours_the_defect": "most", "chemical_potentials_from_elements_at_0_K_eV": {"F": -5.41, "O": -5.56}, "in_equilibrium_with": ["the phases into which the crystal would decompose, in its place", "solid Y₂Se₃ from the Materials Project", "solid Y₂O₂Se from the Materials Project", "solid Y₃Se₄ (structure by analogy)", "solid Y₂OSeF₂ (structure by analogy)"]}, "capture_of_a_carrier": {"charge_before": -1, "captures": "hole", "zero_phonon_line_eV": 2.2, "relaxation_energy_eV": null, "mean_phonon_energy_meV": null, "huang_rhys_factor": null, "classical_barrier_to_nonradiative_capture_eV": null, "emission_peak_if_radiative_eV": null, "emission_width_at_300_K_eV": null}}, "structure": {"cell": {"a": 3.944, "c": 24.362}, "sites": [["Y", "4e", 0, 0, 0.3343], ["Hf", "4e", 0, 0, 0.0796], ["O", "2a", 0, 0, 0], ["O", "8g", 0, 0.5, 0.1031], ["Se", "4e", 0, 0, 0.2065]], "relaxed_in": "r²SCAN", "starting_structure": "a calculated one, made by putting other elements into a structure from the Materials Project or the Crystallography Open Database and relaxing it with the learned potential PET-OMat"}, "ground_state": {"method": "r²SCAN", "program": "our DFT code", "energy_above_hull_meV_per_atom": 35, "magnetic_order": "none"}, "notes_on_the_results": {"notes": ["Charges from +1 to −1 were calculated, in a supercell of 99 atoms whose images lie 11.8 Å apart. There, at one mean-value k-point, away from Γ, VASP relaxed 13 defect structures with PBEsol, and then, with r²SCAN, the best at each charge that the defect held. A relaxation stops, often at its first step in the second functional, once it is predicted to gain under 4 meV more in the first or 8 meV in the second, and that gain is counted. One that runs out of steps may have up to 50 meV left. The size correction (after Kumagai and Oba) uses a static permittivity of 13.2 to 16.7 by axis. Of two sites it is on the one that is lowest at a charge of +1, by 0.01 eV in PBEsol. Its other charges were started only there, and on another site its levels may differ.", "Aligned by the mean electrostatic potential, HSE06's valence-band top lies 0.28 eV below r²SCAN's, and its conduction-band bottom 0.23 eV above r²SCAN's, whose gap is 2.60 eV with the supercell's settings. These values leave out spin–orbit coupling, which narrows the ground state's gap by 0.14 eV. Unless it is said below, a deep level stays put while those edges move, so its depth changes by that edge's shift.", "The formation energies and levels are from single points in our DFT code with r²SCAN, at the same k-point, on the structures that VASP relaxed: the perfect cell's and the defect's at charges of +1, 0 and −1, and also as the trapped electron distorts it. The elements' energies are our DFT code's too, as the chemical potentials are. The structures, the spins, the orbitals that decide which states count and the relaxation that follows a capture are VASP's. So are r²SCAN's own gap and band edges above.", "The level (+1/−1) takes more than one electron at once (negative U), and there the charge 0 lies 0.15 eV higher.", "At a charge of +1, it has 2 Hf at 2.12 Å, where O had 2 Hf at 2.05 Å and 2 Y at 2.49 Å (of which 2 Y are now 2.77 Å away). At a charge of −1, it has 2 Hf at 2.16 Å and 2 O at 2.56 Å, where O had 2 Hf at 2.05 Å and 2 Y at 2.49 Å (of which 2 Y are now 3.43 to 4.06 Å away), and lies 1.7 Å off the site.", "These energies put the crystal 35 meV per atom above its competing phases of other formulas, so it is taken as level with them, which narrows the chemical potentials' range or fixes them.", "At a charge of −1 the defect can capture a hole from the valence-band top, which frees 2.20 eV. The energy that the atoms then give to phonons is too sensitive to the small forces that were left on the initial structure, so it isn't given, and nor is what follows from it. Any error in HSE06's gap passes into these energies. This capture is at the level (0/−1), 2.20 eV above the valence-band top and 0.89 eV below the conduction-band bottom. That isn't among the levels above, since the state at a charge of 0 misses being stable by 0.15 eV where it comes nearest. In that state, with one unpaired electron and 75% of the atoms' spin on two Y and two Hf, it has 2 Hf at 2.13 Å, where O had 2 Hf at 2.05 Å and 2 Y at 2.49 Å (of which 2 Y are now 3.51 to 3.72 Å away), and lies 1.4 Å off the site.", "F₂ and O₂ are taken as no richer than at 1000 K and 1 bar, and all else is at 0 K. With the Fermi level less than 1.05 eV above the valence-band top its energy is below zero, so it would form until it had pushed the Fermi level back.", "Only the nearest neighbours are listed, so longer bonds may be left out. HSE06 often makes so wide a gap too narrow, by a few tenths of an eV or, in the widest, by over 2 eV, so levels may lie further from one edge or both than is given, and one just inside the true gap may be missed. The edges' error also passes into the formation energies of charged states, and of those with a shallow or localised carrier."]}, "run_times": {"this_property": ["Our DFT code, HSE06 single point (11 atoms, 49 k-points): 27 s on 16 vCPUs (AMD EPYC).", "Our DFT code, r²SCAN single point with band energies (11 atoms, 144 k-points, bands at 4 k-points): 10 s on 4 vCPUs (AMD EPYC).", "Our DFT code, r²SCAN DFPT Γ-point phonons, permittivity and Born charges with their ground state (11 atoms, 100 k-points, further k-points of its own for the field's response): 35 s on 16 vCPUs (AMD EPYC).", "pydefect, finite-size charge corrections, 18 runs: 2 to 4 s each on 4 vCPUs (AMD EPYC), summing to 46 s.", "Our DFT code, r²SCAN single point, 5 runs (99 atoms, 1 k-point): from 58 s (charged cell) to 3.5 min on 4 vCPUs (Intel Xeon), summing to 8.7 min.", "Our DFT code, r²SCAN single point with band energies (11 atoms, 144 k-points, bands at 19 k-points): 13 s on 4 vCPUs (Intel Xeon).", "Its runs, timed or not, include those on the perfect crystal, and any on an element, but not those behind its hull of competing phases."]}}